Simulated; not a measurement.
{"formula": "Pt4AuP", "space_group": "C2/c", "property": "electric field gradients and quadrupole couplings", "method": {"name": "r²SCAN", "program": "dft", "known_error": "These runs use's own PAW data, which differ from the ground state's."}, "notes": ["The gradients are for atoms at rest. Vzz is the tensor's principal value of largest size. A coupling is the size of eQVzz/h, for the isotope's tabulated quadrupole moment Q (Stone, IAEA, INDC(NDS)-0833, 2021). A site's number counts its element's sites in the structure's order.", "Spin–orbit coupling is left out, which can move the gradients at and beside Pt and Au. In our tests it moved some heavy elements' by next to nothing, and Bi's in Bi₂Se₃ by over half."], "caution": "Some of these results are doubtful; see the notes after them.", "values": {"sites": {"Pt1": {"Vzz_1e21_V_per_m2": null}, "Pt2": {"Vzz_1e21_V_per_m2": null}, "Au": {"Vzz_1e21_V_per_m2": -5.97, "asymmetry": 0.92, "Vzz_axis": "at 38° to its shortest bond (to Pt)", "isotope": "197Au", "quadrupole_coupling_size_MHz": 79.0, "highest_NQR_line_MHz": 44.7}, "P": {"Vzz_1e21_V_per_m2": 3.36, "asymmetry": 0.49}}}, "structure": {"cell": {"a": 12.821, "b": 5.698, "c": 5.355, "beta": 97.03}, "sites": [["Pt", "8f", 0.0959, 0.0525, 0.9251], ["Pt", "8f", 0.1801, 0.3952, 0.6064], ["Au", "4e", 0, 0.3837, 0.25], ["P", "4c", 0.25, 0.25, 0]], "relaxed_in": "r²SCAN", "starting_structure": "a calculated one from the Alexandria database"}, "ground_state": {"method": "r²SCAN", "program": "dft", "energy_above_hull_meV_per_atom": 81, "magnetic_order": "none"}, "notes_on_the_results": {"notes": ["In 10²¹ V/m², Vzz comes out as −9.17 (asymmetry 0.78) at Pt1 and +7.04 (asymmetry 0.72) at Pt2. That isn't given as a value, since it's what is left of large parts that cancel, on which our codes have disagreed.", "By Löwdin's projections in the DFT code, Au's d orbitals hold 9.72 electrons, and dxy + dx²−y² − (dxz + dyz)/2 − dz² is +0.03, with z along the axis of Vzz. These counts move charge from anions to cations, so they compare only between sites with like neighbours, and to about 0.03 electron. A positive imbalance makes Vzz more positive, but uneven p orbitals, which aren't counted, often outweigh it.", "The gradient at Au is less sure than the known error says. Those of linear gold(I) were 11 to 38% too small, and those of square-planar gold(III) up to 1.9 mm/s off, most of all where the measured one is near zero.", "At P, a coarser mesh of k-points may change the gradient by up to a quarter, or by 0.04 × 10²¹ V/m² where it is small.", "Where the asymmetry is near 1, Vzz's sign and axis say little."]}, "run_times": {"this_property": ["r²SCAN single point with electric field gradients (12 atoms, 960 k-points): 74 s on 16 vCPUs (Intel Xeon).", "r²SCAN single point with electric field gradients on a coarser k-mesh as a check (12 atoms, 480 k-points): 92 s on 4 vCPUs (Intel Xeon).", "r²SCAN single point (12 atoms, 480 k-points): 35 s on 16 vCPUs (Intel Xeon).", "Together these used 35 vCPU-minutes."]}}